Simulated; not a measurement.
{"formula": "Li2HoIO6", "space_group": "R-3", "property": "refractive index and optical absorption", "method": {"name": "r²SCAN by independent particles, moved to HSE06's gap, without excitons, local fields, phonons or spin–orbit coupling", "program": "our DFT code", "known_error": "We have no test with 4f electrons held in the core, and in our tests on 54 other crystals with direct gaps over 1.2 eV, it missed the refractive index measured below the gap by 3% on average."}, "notes": ["If p, d or f levels of I form a band edge, spin–orbit coupling mixes them, which can brighten a weak or forbidden transition, though not one that parity forbids. The 4f electrons of Ho are held in the core, so every transition from or to them is missing, and the real crystal can absorb light below these onsets.", "Coordinates of k are in the reciprocal axes of the conventional cell.", "The remaining notes are on the crystal's structure and ground state.", "Ho is calculated as trivalent, with its 4f electrons held in the core, so their moment and levels are left out. Its PAW file is pslibrary's, regenerated with an added f projector that was set by agreement with VASP.", "The gap in r²SCAN is usually too narrow, but the 4f levels that are left out, above all Pr's and Tb's, can really lie inside a wide gap, and make the real one narrower still.", "The ground state's values with spin–orbit coupling are our DFT code's without it, plus the changes that VASP finds in r²SCAN, since our DFT code can't add it with our PAW files that hold 4f electrons in the core."], "values": {"refractive_index_at_long_wavelengths": 1.81, "electronic_permittivity": 3.29, "refractive_index_at_589_nm": 1.84, "refractive_index_at_589_nm_by_polarisation": {"across c": 1.83, "along c": 1.85}, "birefringence_at_long_wavelengths": 0.021, "birefringence_at_589_nm": 0.022, "abbe_number": 48, "onset_of_direct_absorption_at_1_per_μm_eV": 5.21, "onset_above_band_gap_eV": 0.29, "onset_of_direct_absorption_at_10_per_μm_eV": 5.79, "direct_absorption_at_589_nm_per_μm": 0, "efficiency_of_an_ideal_solar_cell_0.5_μm_thick_by_direct_absorption_percent": 0.0}, "structure": {"cell": {"a": 5.135, "c": 15.036}, "sites": [["Li", "6c", 0, 0, 0.2003], ["Ho", "3a", 0, 0, 0], ["I", "3b", 0, 0, 0.5], ["O", "18f", 0.0217, 0.3773, 0.2373]], "relaxed_in": "r²SCAN", "starting_structure": "a calculated one from the Alexandria database"}, "ground_state": {"method": "r²SCAN", "program": "our DFT code", "energy_above_hull_meV_per_atom": 0, "magnetic_order_without_4f_moments": "none"}, "notes_on_the_results": {"notes": ["Every transition is moved up by 1.22 eV, which makes the least direct gap 5.12 eV, as in HSE06. The band gap in HSE06 is 4.92 eV, and without phonons nothing is absorbed between the two.", "The transition across r²SCAN's least direct gap, at the zone-boundary point k = (0, 0.5, 1), is forbidden or nearly so: its Kane energy 2|p|²/m is under 0.01 eV. No transition at that point up to 3.0 eV higher has a mean Kane energy of 1 eV.", "The polarisations' onsets lie close together: their spread, from where one reaches 1 per μm to where all do, is 0.03 eV.", "Up to 12 eV, the mean ε₂, smoothed by 0.1 eV, has peaks of 2.1 at 6.5 eV, 0.83 at 7.6 eV, 2.4 at 8.7 eV and 5.7 at 10.7 eV.", "The onsets share the error of HSE06's gap. In our tests on crystals other than halides to which it gave 4 to 6 eV, HSE06 missed 14 measured band gaps by 0.4 eV on average, nearly always too narrow, and 28 edges of absorption by as much, either way."]}, "run_times": {"this_property": ["Our DFT code, HSE06 single point with band energies (10 atoms, 4×4×4 k-mesh, bands at 1 k-point): 20 s on 16 vCPUs (Intel Xeon).", "Our DFT code, r²SCAN single point with independent-particle optics (10 atoms, 196 k-points, 67 bands, k·p interpolation between the k-points): 34 s on 4 vCPUs (Intel Xeon).", "Our DFT code, r²SCAN single point with independent-particle optics (10 atoms, 196 k-points, 1 k-point for the optics, 22 empty bands): 17 s on 4 vCPUs (Intel Xeon).", "Together these used 8.7 vCPU-minutes."]}}